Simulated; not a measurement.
{"formula": "Sc3RhAl3Si2", "space_group": "P-62m", "property": "relaxed structure and formation energy", "method": {"name": "r²SCAN", "program": "dft", "known_error": "On alloys and other crystals with few anions or none in our tests, it missed measured formation enthalpies by 0.05 eV per atom and volumes by 1.5% on average. Its competing phases and elements may have used one too. Put on one zero, their energies agreed within 0.13 meV per atom in nine of ten, but about one magnetic run in fifty ended in another state."}, "notes": ["A learned potential took the relaxation's first steps, and DFT finished it. No distortion of lower symmetry was looked for, except any that an order of spins or orbitals brings, so the crystal may be unstable against one.", "The hull is built from a list of measured and predicted phases of these elements, in the same method. Most of those were relaxed by a learned potential and then loosely by DFT, which in a few left the potential's cell as it was.", "In our tests the cohesive energies of 22 transition metals missed by 0.4 eV per atom on average, and a compound carries its elements' errors in proportion.", "The states at the Fermi level are averaged over about 0.1 eV.", "Our list of phases has no other structure of this formula, so none was compared."], "structure": {"cell": {"a": 6.592, "c": 4.057}, "sites": [["Sc", "3f", 0.4189, 0, 0], ["Rh", "1a", 0, 0, 0], ["Al", "3g", 0.7602, 0, 0.5], ["Si", "2d", "1/3", "2/3", 0.5]], "relaxed_in": "r²SCAN", "before_relaxation": {"source": "a calculated one from the Open Quantum Materials Database", "space_group": "P-62m", "cell": {"a": 6.62, "c": 4.06}, "sites": [["Sc", "3f", 0.4193, 0, 0], ["Rh", "1a", 0, 0, 0], ["Al", "3g", 0.759, 0, 0.5], ["Si", "2d", "1/3", "2/3", 0.5]]}}, "values": {"formation_energy_eV_per_atom": -0.902, "energy_above_hull_meV_per_atom": 0, "cohesive_energy_eV_per_atom": 5.08, "band_gap_eV": 0.0, "states_at_fermi_level_per_eV_per_atom": 0.31, "unenhanced_sommerfeld_coefficient_mJ_per_K2_per_mol_of_atoms": 0.72, "density_g_per_cm3": 4.08, "volume_Å3_per_atom": 16.96, "magnetic_order": "none", "dimensions_of_bonding": 3, "is_polar": false, "nearest_neighbours_Å": {"Al–Si": 2.56, "Rh–Al": 2.57, "Sc–Rh": 2.76}, "neighbours": {"Sc": "1 Rh at 2.76 Å, 4 Si at 2.83 Å, 6 Al (2 at 3.03 and 4 at 3.14 Å) and 4 Sc at 3.42 Å", "Rh": "6 Al at 2.57 Å and 3 Sc at 2.76 Å", "Al": "2 Si at 2.56 Å, 2 Rh at 2.57 Å, 2 Al at 2.74 Å and 6 Sc (2 at 3.03 and 4 at 3.14 Å)", "Si": "3 Al at 2.56 Å and 6 Sc at 2.83 Å"}, "shortest_distances_of_other_pairs_Å": {"Si–Si": 3.81}, "lowest_mixture_of_other_formulas": [{"formula": "ScSi", "space_group": "Cmcm", "share_of_atoms": 0.444, "formation_energy_eV_per_atom": -0.87, "structure_is_from": "the Materials Project"}, {"formula": "Sc2Rh3Al9", "space_group": "C2/c", "share_of_atoms": 0.389, "formation_energy_eV_per_atom": -0.859, "structure_is_from": "Alexandria"}, {"formula": "Sc2RhAl3", "space_group": "P6_3/mmc", "share_of_atoms": 0.167, "formation_energy_eV_per_atom": -0.818, "structure_is_from": "OQMD"}], "energy_above_that_mixture_meV_per_atom": -45}, "notes_on_the_results": {"notes": ["The formation energy is relative to hcp Sc (ferromagnetic in r²SCAN, unlike the real metal; the moments lower it by about 40 meV per atom), fcc Rh, fcc Al and diamond Si.", "The relaxed crystal is itself among the listed phases, one from OQMD.", "No lower state came from starting with parallel spins."]}, "run_times": {"relaxation_and_ground_state": ["The learned potential PET-MAD, first guess at the structure, which DFT may not use (9 atoms): 12 s on 4 vCPUs (AMD EPYC).", "r²SCAN single point, 5 runs (9 atoms): from 10 s (243 k-points, light settings) to 27 s (768 k-points) on 4 vCPUs (AMD EPYC), summing to 87 s.", "r²SCAN relaxation (9 atoms, 324 k-points, 5 steps): 19 s on 4 vCPUs (AMD EPYC).", "r²SCAN single point with band energies (9 atoms, 360 k-points, bands at 134 k-points): 34 s on 4 vCPUs (AMD EPYC).", "Together these used 10 vCPU-minutes."]}}